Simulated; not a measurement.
{"subject": "A step of wet etching: the Si–O bond of SiF₃–OB(OH)₂, attacked in water by water, with 3 further water molecules", "context": "The cluster is a free molecule that stands for one site of borosilicate glass, with no lattice to hold it. The etchant is met in rinses and every aqueous bath. Clusters and etchants are crossed systematically, so this needn't be a workable etch, and one step's rate isn't a film's etch rate.", "cluster_smiles": "OB(O)[O:2][Si:1](F)(F)F", "etchant_smiles": "[OH2:3]", "numbered_atoms": "1 is the centre, 2 leaves it, and 3 or an atom like it attacks. Protons on N, O, S and halogens are free to move, so the names are of the starting forms.", "total_charge": 0, "method": {"search": "A learned potential (OrbMol-v2), with a correction for the solvent that we fitted to DFT, searched at random for the complexes, intermediates and saddles, with protons passing directly or by way of the other molecules. It kept only paths on which the named etchant breaks the named bond, though a water may bind the centre too, and which leave the cluster's other bonds whole. So an attack by another of the molecules, on another bond or on a capping group may be faster. Most of that search ran on a quicker network that we taught to copy the potential, which then refined the lowest. All structures are closed shells, so no path by way of radicals, or of the solid's own electrons and holes, was searched.", "structures_and_vibrations": "B3LYP-D4 in PySCF, in a C-PCM continuum of water with SMD's radii (but at least 2 Å for metals), then converged the lowest candidates, followed each saddle downhill to both its ends by relaxations in short steps, and gave the vibrations, by differences of its forces. Its basis is def2-SVP on H to F, and def2-TZVP on heavier atoms without the main groups' f functions, with diffuse functions on N, chalcogens and halogens. Every structure, vibration and energy here is from DFT or beyond. ", "energies": "Final energies are single points by PySCF, in the def2-TZVPD basis with density fitting, in SMD's continuum of water at 25 °C, with SMD18's radii for Br and I and at least 2 Å for each metal. Elements past Kr have def2's scalar-relativistic core potentials, and there is no other relativity, no spin–orbit coupling and no counterpoise correction. The second continuum is C-PCM, with 1.2 times the van der Waals radii (1.32 Å for H, and at least 2.4 Å for metals) and no surface tensions. The values in a vacuum are on the same structures. There most ions with two or more negative charges don't bind their last electrons, which only the basis holds in. CCSD(T) is a composite estimate of its basis limit in a vacuum, with ωB97M-V's solvation energy added: Hartree–Fock in quadruple zeta, MP2's correlation extrapolated from triple and quadruple zeta (both by PySCF), and Psi4's DLPNO-CCSD(T) less its local MP2 in triple zeta, with its normal cut-offs, but for a tight one on pairs and looser ones on triples. The bases are jun-cc-pV(n+d)Z for H, B to F and Al to Cl, cc-pwCVnZ for the d block, and aug-cc-pwCVnZ less its highest diffuse shell for the heavier p block, with core potentials from Cu on. The d block's outer cores and the heavier p block's d shells are correlated, and other cores are frozen. On 14 small reactions of ours, the local approximation was 0.014 eV (0.6% of their mean size) from canonical CCSD(T) on average, and at most 0.04 eV (3%), and bound every complex a little too weakly.", "charges_and_bond_orders": "Charges, Wiberg's bond orders (both in intrinsic atomic orbitals) and frontier levels are ωB97M-V's in SMD. Atoms are numbered by their lines in that point's own structure, and angles are in degrees.", "free_energies": "A free energy adds to each method's energy the zero-point and thermal terms of a rigid rotor and harmonic oscillator, with Grimme's free-rotor entropy for soft modes, at 1 mol/L. Each state is the lowest arrangement that was found for it, with no symmetry number or entropy of conformers, so values are for one bond. Changes of conformer and of hydrogen bonds, the moves of protons away from an intermediate's centre or within the reactants' and products' complexes, and a metal's uptake of water are all taken to be fast.", "barriers_and_rates": "The barrier is the largest rise in free energy along the path, from the separate reactants, their complex, or any intermediate that is reached before that rise's top. B3LYP-D4, with estimated thermal terms, judges which minima off the path are so reached. But where such a minimum seemed deep enough to raise the barrier, and its way in lay within about 30 kJ/mol of that top, ωB97M-V at 25 °C settles it for all methods. Every method's barrier is along the path that is lowest by ωB97M-V, which needn't be its own lowest. Rates are Eyring's, with no tunnelling or recrossing. The continuum is that of pure water at 25 °C at every temperature, which is a rough stand-in for a hot or concentrated bath, and its own entropy is counted in the energy. Bringing molecules together costs a gas's entropy here, so a barrier from the separate reactants probably grows too fast with temperature, by roughly 15 kJ/mol in 100 K, and these rates give no reliable activation energy."}, "known_errors": "These calculations missed their check against measurements, in every method. On 31 measured rates of molecules in water, ωB97M-V's barriers are 13 kJ/mol (17%) off on average, which is over a hundredfold in rate. It orders 49 of 53 clearly different pairs of molecules' rates rightly, but its differences are about as far off as the measured ones are large. Against 19 etch rates of Si, Ge and their compounds, each taken as one site's barrier, it's 27 kJ/mol (30%) off, and orders only 16 of 21 clear pairs rightly, so it doesn't predict selectivities. Its 22 activation energies are 30 kJ/mol (51%) too low on average. No molecule tested an oxidation, fluoride's attack on Si, or any bond of Si or Ge but Si–O, and nothing tested HfO₂, ZrO₂, a low-k film or any III–V compound but AlN. For Si–O bonds, ωB97M-V's barriers are 13 kJ/mol (19%) too high on average for four methylsiloxanes with H₃O⁺ and OH⁻, but 30 (30%) too low against six etch rates of silica. In our own tests, three new searches in place of the one, with an earlier and less thorough way of following them up, moved 102 barriers by 4 kJ/mol (6%) on average, 13 of them by over 10, and by at most 26. Converging and vibrating the structures again in a triple-zeta basis on every atom moved 21 smaller cases' barriers by 1.2 kJ/mol (1.4%) on average, and by at most 4. The forces leave out the grid's response. Adding it, on a finer grid, moved 34 structures' free energies by 0.3 kJ/mol on average (0.4% of a typical barrier), and by at most 3.", "separate_reactants": {"about": "The zero of every level is the cluster alone at 1 mol/L, and the etchant together with its waters at 13.8 mol/L, which is pure water's 55.3 shared among such clusters, each in the continuum.", "cluster": {"centre": "Si5", "centre's_charge": 2.17, "centre's_neighbours": [{"atoms": "Si5–O4", "group": "O(B), which leaves", "length_ang": 1.591, "bond_order": 0.75, "charge": -0.89, "hydrogen_bonds_accepted": 0}, {"atoms": "Si5–F6", "group": "F", "length_ang": 1.583, "bond_order": 0.67, "charge": -0.56, "hydrogen_bonds_accepted": 0, "angle_from_the_leaving_atom": 113}, {"atoms": "Si5–F7", "group": "F", "length_ang": 1.583, "bond_order": 0.67, "charge": -0.56, "hydrogen_bonds_accepted": 0, "angle_from_the_leaving_atom": 113}, {"atoms": "Si5–F8", "group": "F", "length_ang": 1.581, "bond_order": 0.67, "charge": -0.56, "hydrogen_bonds_accepted": 0, "angle_from_the_leaving_atom": 109}], "highest_filled_eV": -12.099, "lowest_empty_eV": 0.491}, "etchant_with_its_waters": {"molecules": "4 H₂O", "highest_filled_eV": -11.552}}, "mechanism": "associative: the centre takes a new group, and the bond breaks afterwards", "lowest_path_found": [{"point": "the reactants' complex", "molecules": "BSiH₂O₃F₃ + 4 H₂O", "free_energy_at_25_C_kJ_per_mol": {"ωB97M-V": 12.0, "PBE0-D3(BJ)": 8.1, "r²SCAN-D4": 7.0, "LC-ωPBE-D3(BJ)": 13.9, "CCSD(T)": 13.4, "ωB97M-V in C-PCM": 13.0}, "energy_without_thermal_terms_by_ωB97M-V_kJ_per_mol": -34.4, "centre": "Si5", "centre's_charge": 2.16, "centre's_neighbours": [{"atoms": "Si5–O4", "group": "O(B), which leaves", "length_ang": 1.588, "bond_order": 0.77, "charge": -0.88, "hydrogen_bonds_accepted": 0}, {"atoms": "Si5–F6", "group": "F", "length_ang": 1.585, "bond_order": 0.66, "charge": -0.56, "hydrogen_bonds_accepted": 0, "angle_from_the_leaving_atom": 113}, {"atoms": "Si5–F7", "group": "F", "length_ang": 1.582, "bond_order": 0.67, "charge": -0.56, "hydrogen_bonds_accepted": 0, "angle_from_the_leaving_atom": 109}, {"atoms": "Si5–F8", "group": "F", "length_ang": 1.585, "bond_order": 0.66, "charge": -0.56, "hydrogen_bonds_accepted": 0, "angle_from_the_leaving_atom": 113}]}, {"point": "saddle 1", "what": "Between the two ends of its descents, Si5–O11 forms.", "unstable_mode_per_cm": "79i", "that_mode_mostly_changes": ["Si5–O11"], "free_energy_at_25_C_kJ_per_mol": {"ωB97M-V": 28.6, "PBE0-D3(BJ)": 31.7, "r²SCAN-D4": 26.9, "LC-ωPBE-D3(BJ)": 30.9, "CCSD(T)": 34.8, "ωB97M-V in C-PCM": 34.5}, "energy_without_thermal_terms_by_ωB97M-V_kJ_per_mol": -16.5, "centre": "Si5", "centre's_charge": 2.11, "centre's_neighbours": [{"atoms": "Si5–O4", "group": "O(B), which leaves", "length_ang": 1.591, "bond_order": 0.75, "charge": -0.88, "hydrogen_bonds_accepted": 0}, {"atoms": "Si5–F6", "group": "F", "length_ang": 1.59, "bond_order": 0.65, "charge": -0.57, "hydrogen_bonds_accepted": 0, "angle_from_the_leaving_atom": 118}, {"atoms": "Si5–F7", "group": "F", "length_ang": 1.591, "bond_order": 0.65, "charge": -0.56, "hydrogen_bonds_accepted": 0, "angle_from_the_leaving_atom": 117}, {"atoms": "Si5–F8", "group": "F", "length_ang": 1.609, "bond_order": 0.62, "charge": -0.59, "hydrogen_bonds_accepted": 0, "angle_from_the_leaving_atom": 103}, {"atoms": "Si5–O11", "group": "OH₂", "length_ang": 2.483, "bond_order": 0.15, "charge": -0.73, "hydrogen_bonds_accepted": 1, "angle_from_the_leaving_atom": 82}]}, {"point": "intermediate 1", "what": "an adduct", "molecules": "BSiH₄O₄F₃ + 3 H₂O", "free_energy_at_25_C_kJ_per_mol": {"ωB97M-V": 6.8, "PBE0-D3(BJ)": 7.5, "r²SCAN-D4": 2.8, "LC-ωPBE-D3(BJ)": 5.5, "CCSD(T)": 15.2, "ωB97M-V in C-PCM": 13.7}, "energy_without_thermal_terms_by_ωB97M-V_kJ_per_mol": -50.0, "centre": "Si5", "centre's_charge": 2.05, "centre's_neighbours": [{"atoms": "Si5–O4", "group": "O(B), which leaves", "length_ang": 1.627, "bond_order": 0.69, "charge": -0.87, "hydrogen_bonds_accepted": 0}, {"atoms": "Si5–F6", "group": "F", "length_ang": 1.626, "bond_order": 0.6, "charge": -0.59, "hydrogen_bonds_accepted": 0, "angle_from_the_leaving_atom": 119}, {"atoms": "Si5–F7", "group": "F", "length_ang": 1.665, "bond_order": 0.56, "charge": -0.63, "hydrogen_bonds_accepted": 0, "angle_from_the_leaving_atom": 94}, {"atoms": "Si5–F8", "group": "F", "length_ang": 1.627, "bond_order": 0.6, "charge": -0.6, "hydrogen_bonds_accepted": 0, "angle_from_the_leaving_atom": 119}, {"atoms": "Si5–O10", "group": "OH₂", "length_ang": 1.863, "bond_order": 0.43, "charge": -0.72, "hydrogen_bonds_accepted": 0, "angle_from_the_leaving_atom": 93}]}, {"point": "saddle 2", "what": "Between the two ends of its descents, H21 moves from O12 to O11.", "unstable_mode_per_cm": "460i", "that_mode_mostly_changes": ["O11–H21", "O12–H21"], "free_energy_at_25_C_kJ_per_mol": {"ωB97M-V": 5.9, "PBE0-D3(BJ)": 2.4, "r²SCAN-D4": -4.6, "LC-ωPBE-D3(BJ)": 0.6, "CCSD(T)": 18.2, "ωB97M-V in C-PCM": 14.7}, "energy_without_thermal_terms_by_ωB97M-V_kJ_per_mol": -39.4, "note": "By ωB97M-V, with the thermal terms, it lies under a neighbouring minimum, and so is no barrier from that side.", "centre": "Si5", "centre's_charge": 2.04, "centre's_neighbours": [{"atoms": "Si5–O4", "group": "O(B), which leaves", "length_ang": 1.659, "bond_order": 0.65, "charge": -0.88, "hydrogen_bonds_accepted": 0}, {"atoms": "Si5–F6", "group": "F", "length_ang": 1.634, "bond_order": 0.61, "charge": -0.59, "hydrogen_bonds_accepted": 0, "angle_from_the_leaving_atom": 118}, {"atoms": "Si5–F7", "group": "F", "length_ang": 1.678, "bond_order": 0.53, "charge": -0.64, "hydrogen_bonds_accepted": 0, "angle_from_the_leaving_atom": 92}, {"atoms": "Si5–F8", "group": "F", "length_ang": 1.712, "bond_order": 0.49, "charge": -0.62, "hydrogen_bonds_accepted": 1, "angle_from_the_leaving_atom": 94}, {"atoms": "Si5–O12", "group": "OH₂", "length_ang": 1.699, "bond_order": 0.61, "charge": -0.78, "hydrogen_bonds_accepted": 0, "angle_from_the_leaving_atom": 119}], "other_changing_bonds": [{"atoms": "O11–H21", "length_ang": 1.227, "bond_order": 0.4}, {"atoms": "O12–H21", "length_ang": 1.185, "bond_order": 0.43}]}, {"point": "intermediate 2", "what": "an adduct", "molecules": "BSiH₃O₄F₃⁻ + H₃O⁺ + 2 H₂O", "free_energy_at_25_C_kJ_per_mol": {"ωB97M-V": 3.7, "PBE0-D3(BJ)": 2.1, "r²SCAN-D4": -4.9, "LC-ωPBE-D3(BJ)": 1.8, "CCSD(T)": 17.2, "ωB97M-V in C-PCM": 14.5}, "energy_without_thermal_terms_by_ωB97M-V_kJ_per_mol": -58.3, "centre": "Si5", "centre's_charge": 2.01, "centre's_neighbours": [{"atoms": "Si5–O4", "group": "O(B), which leaves", "length_ang": 1.659, "bond_order": 0.64, "charge": -0.87, "hydrogen_bonds_accepted": 0}, {"atoms": "Si5–F6", "group": "F", "length_ang": 1.71, "bond_order": 0.48, "charge": -0.61, "hydrogen_bonds_accepted": 1, "angle_from_the_leaving_atom": 90}, {"atoms": "Si5–F7", "group": "F", "length_ang": 1.722, "bond_order": 0.49, "charge": -0.63, "hydrogen_bonds_accepted": 1, "angle_from_the_leaving_atom": 93}, {"atoms": "Si5–F8", "group": "F", "length_ang": 1.636, "bond_order": 0.61, "charge": -0.6, "hydrogen_bonds_accepted": 0, "angle_from_the_leaving_atom": 118}, {"atoms": "Si5–O12", "group": "OH", "length_ang": 1.672, "bond_order": 0.69, "charge": -0.89, "hydrogen_bonds_accepted": 1, "angle_from_the_leaving_atom": 118}]}, {"point": "saddle 3", "what": "Between the two ends of its descents, H16 moves from O12 to O4.", "unstable_mode_per_cm": "571i", "that_mode_mostly_changes": ["O12–H16", "O4–H16"], "free_energy_at_25_C_kJ_per_mol": {"ωB97M-V": 20.0, "PBE0-D3(BJ)": 18.5, "r²SCAN-D4": 9.6, "LC-ωPBE-D3(BJ)": 17.1, "CCSD(T)": 31.2, "ωB97M-V in C-PCM": 30.7}, "energy_without_thermal_terms_by_ωB97M-V_kJ_per_mol": -29.1, "centre": "Si5", "centre's_charge": 2.03, "centre's_neighbours": [{"atoms": "Si5–O4", "group": "OH(B), which leaves", "length_ang": 1.873, "bond_order": 0.41, "charge": -0.77, "hydrogen_bonds_accepted": 0}, {"atoms": "Si5–F6", "group": "F", "length_ang": 1.669, "bond_order": 0.55, "charge": -0.63, "hydrogen_bonds_accepted": 0, "angle_from_the_leaving_atom": 175}, {"atoms": "Si5–F7", "group": "F", "length_ang": 1.627, "bond_order": 0.6, "charge": -0.6, "hydrogen_bonds_accepted": 0, "angle_from_the_leaving_atom": 86}, {"atoms": "Si5–F8", "group": "F", "length_ang": 1.639, "bond_order": 0.57, "charge": -0.58, "hydrogen_bonds_accepted": 1, "angle_from_the_leaving_atom": 87}, {"atoms": "Si5–O9", "group": "OH", "length_ang": 1.634, "bond_order": 0.78, "charge": -0.93, "hydrogen_bonds_accepted": 0, "angle_from_the_leaving_atom": 92}], "other_changing_bonds": [{"atoms": "O4–H16", "length_ang": 1.196, "bond_order": 0.41}, {"atoms": "O12–H16", "length_ang": 1.223, "bond_order": 0.41}]}, {"point": "intermediate 3", "what": "an adduct", "molecules": "BSiH₄O₄F₃ + 3 H₂O", "free_energy_at_25_C_kJ_per_mol": {"ωB97M-V": 16.4, "PBE0-D3(BJ)": 20.1, "r²SCAN-D4": 12.5, "LC-ωPBE-D3(BJ)": 18.2, "CCSD(T)": 24.3, "ωB97M-V in C-PCM": 20.4}, "energy_without_thermal_terms_by_ωB97M-V_kJ_per_mol": -35.8, "centre": "Si5", "centre's_charge": 2.04, "centre's_neighbours": [{"atoms": "Si5–O4", "group": "OH(B), which leaves", "length_ang": 2.02, "bond_order": 0.32, "charge": -0.71, "hydrogen_bonds_accepted": 0}, {"atoms": "Si5–F6", "group": "F", "length_ang": 1.615, "bond_order": 0.61, "charge": -0.59, "hydrogen_bonds_accepted": 0, "angle_from_the_leaving_atom": 83}, {"atoms": "Si5–F7", "group": "F", "length_ang": 1.624, "bond_order": 0.59, "charge": -0.58, "hydrogen_bonds_accepted": 1, "angle_from_the_leaving_atom": 84}, {"atoms": "Si5–F8", "group": "F", "length_ang": 1.648, "bond_order": 0.57, "charge": -0.62, "hydrogen_bonds_accepted": 0, "angle_from_the_leaving_atom": 174}, {"atoms": "Si5–O12", "group": "OH", "length_ang": 1.615, "bond_order": 0.81, "charge": -0.93, "hydrogen_bonds_accepted": 0, "angle_from_the_leaving_atom": 89}]}, {"point": "saddle 4", "what": "Between the two ends of its descents, Si5–O4 breaks.", "unstable_mode_per_cm": "106i", "that_mode_mostly_changes": ["O4–Si5"], "free_energy_at_25_C_kJ_per_mol": {"ωB97M-V": 15.7, "PBE0-D3(BJ)": 19.1, "r²SCAN-D4": 12.4, "LC-ωPBE-D3(BJ)": 17.8, "CCSD(T)": 24.1, "ωB97M-V in C-PCM": 20.5}, "energy_without_thermal_terms_by_ωB97M-V_kJ_per_mol": -35.3, "note": "By ωB97M-V, with the thermal terms, it lies under a neighbouring minimum, and so is no barrier from that side.", "centre": "Si5", "centre's_charge": 2.05, "centre's_neighbours": [{"atoms": "Si5–O4", "group": "OH(B), which leaves", "length_ang": 2.162, "bond_order": 0.25, "charge": -0.72, "hydrogen_bonds_accepted": 0}, {"atoms": "Si5–F6", "group": "F", "length_ang": 1.607, "bond_order": 0.62, "charge": -0.58, "hydrogen_bonds_accepted": 0, "angle_from_the_leaving_atom": 80}, {"atoms": "Si5–F7", "group": "F", "length_ang": 1.615, "bond_order": 0.6, "charge": -0.57, "hydrogen_bonds_accepted": 1, "angle_from_the_leaving_atom": 82}, {"atoms": "Si5–F8", "group": "F", "length_ang": 1.634, "bond_order": 0.59, "charge": -0.61, "hydrogen_bonds_accepted": 0, "angle_from_the_leaving_atom": 174}, {"atoms": "Si5–O12", "group": "OH", "length_ang": 1.604, "bond_order": 0.83, "charge": -0.93, "hydrogen_bonds_accepted": 0, "angle_from_the_leaving_atom": 88}], "other_imaginary_modes_counted_as_real_per_cm": ["18i"]}, {"point": "the products' complex", "molecules": "SiH₃O₂F₃ + BH₃O₃ + 2 H₂O", "free_energy_at_25_C_kJ_per_mol": {"ωB97M-V": -0.4, "PBE0-D3(BJ)": -1.9, "r²SCAN-D4": -6.2, "LC-ωPBE-D3(BJ)": -2.4, "CCSD(T)": 7.2, "ωB97M-V in C-PCM": 6.2}, "energy_without_thermal_terms_by_ωB97M-V_kJ_per_mol": -59.3, "centre": "Si5", "centre's_charge": 2.04, "centre's_neighbours": [{"atoms": "Si5–O4", "group": "OH(B), which leaves", "length_ang": 4.806, "bond_order": 0, "charge": -0.73, "hydrogen_bonds_accepted": 1}, {"atoms": "Si5–F6", "group": "F", "length_ang": 1.626, "bond_order": 0.6, "charge": -0.6, "hydrogen_bonds_accepted": 0}, {"atoms": "Si5–F7", "group": "F", "length_ang": 1.672, "bond_order": 0.55, "charge": -0.63, "hydrogen_bonds_accepted": 0}, {"atoms": "Si5–F8", "group": "F", "length_ang": 1.626, "bond_order": 0.6, "charge": -0.6, "hydrogen_bonds_accepted": 0}, {"atoms": "Si5–O11", "group": "OH₂", "length_ang": 1.828, "bond_order": 0.45, "charge": -0.73, "hydrogen_bonds_accepted": 0}, {"atoms": "Si5–O12", "group": "OH", "length_ang": 1.659, "bond_order": 0.7, "charge": -0.88, "hydrogen_bonds_accepted": 1}]}], "barrier": {"at_25_C_kJ_per_mol": {"ωB97M-V": 28.6, "PBE0-D3(BJ)": 31.7, "r²SCAN-D4": 26.9, "LC-ωPBE-D3(BJ)": 30.9, "CCSD(T)": 34.8, "ωB97M-V in C-PCM": 34.5}, "range_over_the_methods_kJ_per_mol": 7.9, "that_range_as_percent_of_ωB97M-V's_barrier": 28, "by_ωB97M-V_it_runs": "from the separate reactants to saddle 1", "its_parts_by_ωB97M-V_kJ_per_mol": {"energy_in_a_vacuum": -4.8, "the_continuum": -11.7, "zero_point_energy": 4.3, "thermal_enthalpy": 2.4, "minus_T_times_entropy": 38.5}, "the_same_rise_by_the_structures'_B3LYP-D4_kJ_per_mol": 23.4}, "rates": [{"celsius": 25, "barrier_by_ωB97M-V_kJ_per_mol": 28.6, "log10_of_the_rate_per_second_in_pure_water": {"ωB97M-V": 7.8, "PBE0-D3(BJ)": 7.2, "r²SCAN-D4": 8.1, "LC-ωPBE-D3(BJ)": 7.4, "CCSD(T)": 6.7, "ωB97M-V in C-PCM": 6.7}}, {"celsius": 80, "barrier_by_ωB97M-V_kJ_per_mol": 36.4, "log10_of_the_rate_per_second_in_pure_water": {"ωB97M-V": 7.5, "PBE0-D3(BJ)": 7.0, "r²SCAN-D4": 7.7, "LC-ωPBE-D3(BJ)": 7.1, "CCSD(T)": 6.6, "ωB97M-V in C-PCM": 6.6}}, {"celsius": 160, "barrier_by_ωB97M-V_kJ_per_mol": 47.7, "log10_of_the_rate_per_second_in_pure_water": {"ωB97M-V": 7.2, "PBE0-D3(BJ)": 6.8, "r²SCAN-D4": 7.4, "LC-ωPBE-D3(BJ)": 6.9, "CCSD(T)": 6.4, "ωB97M-V in C-PCM": 6.4}}], "net_reaction": {"about": "That bond's reaction with the neutral reagent, between separate molecules in the continuum with no explicit water, each at 1 mol/L but for water, which is pure. Against eight measured equilibria, ωB97M-V's net reactions are 28 kJ/mol (109%) too favourable for the four in which HF replaces a borate's OH, and 6 (47%) off on average for the rest.", "smiles": "O + OB(O)O[Si](F)(F)F >> OB(O)O + O[Si](F)(F)F", "free_energy_at_25_C_kJ_per_mol": {"ωB97M-V": -14.6, "PBE0-D3(BJ)": -15.4, "r²SCAN-D4": -15.1, "LC-ωPBE-D3(BJ)": -15.1, "CCSD(T)": -13.5, "ωB97M-V in C-PCM": -14.0}, "energy_without_thermal_terms_by_ωB97M-V_kJ_per_mol": 1.0}, "other_saddles_or_held_points": {"about": "These are the structures' own B3LYP-D4 energies, with no thermal terms, above the reactants' complex. None is on the paths above.", "list": [{"between": ["intermediate 1", "an adduct"], "is_a_saddle": true, "energy_kJ_per_mol": 9.6, "changing_bonds_ang": ["Si–O 2.92"]}, {"between": ["an adduct", "an adduct"], "is_a_saddle": true, "energy_kJ_per_mol": 11.7, "changing_bonds_ang": ["O–H 1.27", "O–H 1.16", "O–H 1.58"]}, {"between": ["an adduct", "an adduct"], "is_a_saddle": true, "energy_kJ_per_mol": 15.4, "changing_bonds_ang": ["O–H 1.18", "O–H 1.24"]}, {"between": ["intermediate 2", "an adduct"], "is_a_saddle": true, "energy_kJ_per_mol": 23.9, "changing_bonds_ang": ["Si–O 2.79", "O–H 1.07", "O–H 1.40"]}]}, "starts_in_the_search": 8176, "series": ["SiF₃ bound to a glass's dopant through O, in which what changes is the group that leaves", "SiF₃–OB(OH)₂ with each etchant"], "structures_ang": {"the separate cluster": ["O -0.459 -1.882 -1.323", "B -0.449 -0.943 -0.343", "O -1.244 -1.026 0.756", "O 0.401 0.158 -0.443", "Si 0.747 1.443 0.429", "F -0.499 2.400 0.629", "F 1.290 1.078 1.870", "F 1.872 2.278 -0.303", "H 0.159 -1.699 -2.048", "H -1.817 -1.808 0.776"], "the reactants' complex": ["O -1.553 -0.882 -1.640", "B -0.462 -1.246 -0.934", "O -0.030 -0.743 0.257", "O 0.324 -2.266 -1.498", "Si 1.610 -3.085 -1.055", "F 2.902 -2.182 -0.893", "F 1.942 -4.172 -2.156", "F 1.414 -3.855 0.316", "O 0.793 2.925 1.466", "O -2.989 1.143 -0.652", "O 2.314 0.888 0.413", "O -1.327 1.254 1.501", "H -2.102 -0.143 -1.256", "H 1.589 0.240 0.288", "H 0.696 3.645 0.824", "H 1.411 2.279 1.042", "H -2.501 1.283 0.195", "H -3.887 0.885 -0.392", "H 2.663 1.044 -0.478", "H -0.589 -0.045 0.694", "H -1.610 1.093 2.414", "H -0.606 1.940 1.545"], "saddle 1": ["O 2.819 2.215 0.269", "B 2.244 0.977 0.262", "O 2.349 0.204 1.371", "O 1.573 0.554 -0.881", "Si 0.910 -0.621 -1.725", "F 1.680 -2.010 -1.811", "F -0.672 -0.770 -1.642", "F 1.063 -0.110 -3.243", "O -0.884 2.101 1.050", "O -1.593 -0.542 1.576", "O 0.599 -1.607 0.533", "O -3.456 -1.189 -0.388", "H 2.714 2.690 -0.569", "H 1.820 -0.623 1.261", "H -0.141 2.395 1.601", "H -0.548 2.158 0.141", "H -1.367 0.404 1.422", "H -2.308 -0.739 0.928", "H -0.256 -1.291 0.955", "H 0.581 -2.576 0.554", "H -4.203 -0.577 -0.477", "H -2.925 -1.044 -1.188"], "intermediate 1": ["O -1.194 1.161 1.590", "B 0.132 1.073 1.297", "O 1.047 0.829 2.300", "O 0.608 1.244 0.025", "Si 1.228 0.601 -1.335", "F 2.789 0.145 -1.353", "F 1.609 2.075 -2.007", "F 0.221 0.263 -2.567", "O -2.679 0.951 -0.699", "O 0.877 -1.141 -0.776", "O 2.068 -1.717 1.490", "O -1.664 -1.624 -0.566", "H -1.760 1.206 0.784", "H 0.637 0.754 3.176", "H -2.362 1.458 -1.465", "H -3.637 1.105 -0.670", "H 1.352 -1.433 0.066", "H -0.109 -1.377 -0.688", "H 1.904 -0.867 1.949", "H 3.033 -1.788 1.417", "H -1.992 -2.168 -1.298", "H -2.107 -0.749 -0.670"], "saddle 2": ["O -3.124 0.185 1.722", "B -2.047 0.780 1.120", "O -1.212 1.500 1.945", "O -1.832 0.628 -0.225", "Si -0.616 0.955 -1.305", "F -0.824 2.199 -2.344", "F -1.260 -0.095 -2.445", "F 0.178 2.041 -0.246", "O 0.973 -0.201 2.782", "O 1.116 -2.279 -2.461", "O 2.375 0.072 0.574", "O 0.799 0.016 -1.252", "H -3.661 -0.331 1.102", "H -0.539 1.963 1.409", "H 0.154 0.318 2.643", "H 0.672 -1.112 2.926", "H 0.854 -0.857 -1.755", "H 1.181 -2.195 -3.427", "H 1.858 -0.072 1.431", "H 2.991 -0.675 0.490", "H 1.585 0.055 -0.366", "H 0.378 -2.894 -2.318"], "intermediate 2": ["O 2.202 -0.853 2.042", "B 1.788 -0.299 0.866", "O 2.417 -0.656 -0.315", "O 0.770 0.599 0.739", "Si -0.626 0.990 1.546", "F -1.173 1.883 0.195", "F -0.144 0.163 2.978", "F -0.661 2.375 2.415", "O 0.471 -0.767 -2.143", "O -1.508 -1.702 -0.826", "O -0.103 1.702 -2.279", "O -1.944 -0.023 1.366", "H 1.613 -0.582 2.770", "H 3.117 -1.319 -0.213", "H 1.266 -0.796 -1.535", "H -0.522 1.847 -1.400", "H -0.326 -1.168 -1.618", "H -2.302 -1.781 -1.377", "H -0.786 1.915 -2.934", "H 0.244 0.239 -2.266", "H -2.039 -0.673 2.079", "H -1.753 -1.095 -0.088"], "saddle 3": ["O -1.408 0.152 -2.429", "B -1.321 -0.130 -1.097", "O -2.240 0.383 -0.223", "O -0.324 -0.927 -0.553", "Si 1.332 -1.494 -1.220", "F 2.748 -2.133 -1.830", "F 1.199 -2.717 -0.155", "F 0.600 -1.681 -2.674", "O 2.044 -0.078 -0.825", "O -0.292 1.220 2.671", "O 0.770 2.106 0.288", "O -0.548 -1.228 1.837", "H -0.757 -0.334 -2.962", "H -2.929 0.905 -0.660", "H 1.511 0.648 -0.426", "H -0.453 -1.092 0.624", "H 0.364 1.339 3.375", "H 0.112 1.619 1.863", "H 1.431 2.813 0.373", "H 0.070 2.487 -0.268", "H -1.437 -1.558 2.051", "H -0.473 -0.300 2.240"], "intermediate 3": ["O -1.588 1.101 -2.058", "B -0.567 1.152 -1.161", "O 0.695 1.499 -1.542", "O -0.763 0.869 0.190", "Si -2.245 -0.054 1.206", "F -1.683 0.843 2.426", "F -3.216 0.709 0.151", "F -3.502 -0.654 2.087", "O 0.365 -1.804 -0.939", "O 1.378 0.826 1.565", "O 2.821 -0.831 -0.059", "O -1.592 -1.482 0.831", "H -2.452 0.915 -1.656", "H 0.766 1.709 -2.485", "H 0.470 -2.745 -1.143", "H 1.256 -1.502 -0.647", "H 1.801 1.694 1.655", "H 2.000 0.280 1.025", "H 3.419 -1.468 0.364", "H 3.353 -0.404 -0.750", "H 0.109 0.903 0.744", "H -0.826 -1.556 0.196"], "saddle 4": ["O -1.233 0.796 -2.447", "B -0.371 1.011 -1.411", "O 0.925 1.376 -1.644", "O -0.778 0.873 -0.096", "Si -2.451 -0.160 0.804", "F -2.129 0.900 1.969", "F -3.217 0.460 -0.475", "F -3.788 -0.785 1.505", "O 1.127 1.256 1.610", "O 0.700 -1.991 -0.507", "O 2.854 -0.622 0.594", "O -1.606 -1.515 0.662", "H -2.140 0.605 -2.160", "H 1.131 1.478 -2.586", "H 0.863 1.019 2.512", "H 1.806 0.589 1.347", "H 0.704 -1.846 -1.466", "H 1.482 -1.499 -0.167", "H 3.388 -1.160 1.200", "H 3.489 -0.243 -0.036", "H -0.040 1.043 0.584", "H -0.716 -1.586 0.207"], "the products' complex": ["O 0.243 -1.230 -1.327", "B -0.595 -0.701 -2.266", "O -0.307 -0.799 -3.601", "O -1.745 -0.046 -1.874", "Si 0.215 -0.207 2.511", "F 1.801 -0.293 2.860", "F -0.147 -1.325 3.701", "F -0.703 0.924 3.232", "O 2.386 0.399 -0.535", "O -1.315 2.034 -0.061", "O 0.662 1.076 1.289", "O -0.432 -1.125 1.289", "H -0.073 -1.156 -0.392", "H 0.511 -1.287 -3.781", "H -2.100 2.169 0.494", "H 1.826 -0.271 -0.982", "H 1.383 0.835 0.615", "H -2.280 0.266 -2.621", "H 3.156 -0.088 -0.201", "H -0.117 1.482 0.769", "H -1.557 1.314 -0.687", "H -0.814 -1.973 1.566"]}, "run_times": ["search by a learned potential (OrbMol-v2) plus a model of solvation, 2 runs (12 to 22 atoms): 287 to 1,238 s each on 16 vCPUs (AMD EPYC).", "convergence of saddles, with the descents to their ends, by B3LYP-D4 in C-PCM water, in PySCF, 11 runs (22 atoms): 182 to 755 s each on 8 vCPUs (AMD EPYC, Intel Xeon).", "relaxation of the lowest candidates by B3LYP-D4 in C-PCM water, in PySCF, 5 runs (22 atoms): 265 to 524 s each on 8 vCPUs (AMD EPYC).", "vibrations by B3LYP-D4 in C-PCM water, in PySCF, 9 runs (22 atoms): 388 to 647 s each on 16 vCPUs (AMD EPYC, Intel Xeon).", "def2-TZVPD single points in PySCF, in four functionals in SMD water, and in ωB97M-V also in C-PCM and a vacuum, 17 runs (3 to 22 atoms): 18 to 1,195 s each on 4 vCPUs (AMD EPYC, Intel Xeon).", "search by a learned potential (OrbMol-v2) plus a model of solvation, 4 runs (3 to 10 atoms): 10 to 184 s each on 4 vCPUs (AMD EPYC).", "relaxation of the lowest candidates by B3LYP-D4 in C-PCM water, in PySCF, 5 runs (3 to 12 atoms): 16 to 211 s each on 4 vCPUs (AMD EPYC).", "vibrations by B3LYP-D4 in C-PCM water, in PySCF, 5 runs (3 to 12 atoms): 7 to 235 s each on 4 vCPUs (AMD EPYC, Intel Xeon)."]}